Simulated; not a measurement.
{"formula": "Ca3IrO6", "space_group": "P2_1/c", "property": "phonon spectrum", "method": {"name": "harmonic phonons by finite displacements in r²SCAN", "program": "The DFT code for the forces and phonopy 4.13 for the interpolation, with our own scripts for the force constants and sums", "known_error": "In our tests of r²SCAN on magnetic insulators, mostly with a U, the highest optical frequency at Γ, without any longitudinal shift, was typically 1% from the measured one and at worst 35% (17 crystals), and the entropy, which lacks the spins' part, up to 22% too low (4)."}, "notes": ["The force constants are from frozen waves at 8 distinct wavevectors, on a superlattice that is at least 11 Å across.", "Its magnetic state has less symmetry than its space group, as has any distortion that comes with it, which can split modes, and where it makes two kinds of one named point, the softer is listed.", "The LO–TO splitting is from Born charges and ε∞ found by perturbation theory with PBEsol+U, on the crystal as relaxed in PBEsol+U, with a U of 2.5 eV on Ir, so the longitudinal modes and the highest frequency are less sure than the rest.", "The sums over the modes are given whether or not the crystal survives to each temperature, and leave out anharmonicity, thermal expansion and the spins' part.", "An instability between the calculated wavevectors could be missed, as could a weak one to a uniform strain.", "The Debye temperature is that of a Debye spectrum with the same mean frequency, and can lie far from the usual one, which rests on the sound waves.", "The dispersion's lines are in the reciprocal axes of the conventional cell, and run from Γ up to the wave that doubles the primitive cell. A point with * is interpolated, which is least sure for the lowest branches, and can make a real mode imaginary. At ζ = 0 the longitudinal modes have their shift for that direction. The moments make some equivalent directions unlike. Each line is only one of those, and its indices don't say which.", "Wavevectors q are in the reciprocal axes of the conventional cell.", "The values leave out spin–orbit coupling.", "The remaining notes are on the crystal's structure and ground state.", "The magnetic orders were compared without spin–orbit coupling, which is strong on Ir, and can change which is lowest.", "r²SCAN can choose the wrong magnetic order, or give one to a crystal that really has none."], "caution": "The crystal's structure or ground state is in some doubt; see the notes after the results.", "structure": {"cell": {"a": 5.518, "b": 5.807, "c": 9.688, "beta": 124.67}, "sites": [["Ca", "2a", 0, 0, 0], ["Ca", "4e", 0.2636, 0.0617, 0.7456], ["Ir", "2d", 0.5, 0, 0.5], ["O", "4e", 0.1586, 0.0515, 0.2738], ["O", "4e", 0.2679, 0.6779, 0.0519], ["O", "4e", 0.4003, 0.2235, 0.0694]], "relaxed_in": "r²SCAN", "starting_structure": "a calculated one from the Open Quantum Materials Database"}, "values": {"has_imaginary_modes": false, "highest_frequency_cm-1": 742, "optical_frequencies_at_gamma_cm-1": [83, 94, 119, 121, 131, 142, 144, 155, 164, 168, 178, 188, 195, 204, 212, 215, 217, 240, 240, 245, 246, 254, 263, 279, 280, 285, 289, 291, 297, 308, 320, 339, 364, 366, 373, 379, 392, 393, 411, 417, 424, 431, 434, 439, 448, 562, 563, 570, 579, 587, 591, 605, 614, 629, 651, 728, 742], "frequencies_at_zone_boundary_cm-1": {"q = (1/2, 0, 0)": [56, 92, 93, 95, 96, 97, 106, 111, 118, 125, 150, 171, 173, 177, 181, 184, 187, 189, 218, 219, 220, 227, 233, 260, 273, 274, 281, 296, 296, 303, 308, 316, 318, 321, 337, 344, 381, 387, 388, 390, 396, 406, 407, 414, 435, 454, 457, 461, 565, 572, 577, 581, 585, 594, 599, 603, 711, 718, 728, 730], "q = (0, 0, 1/2)": [59, 59, 68, 68, 100, 100, 118, 118, 144, 144, 173, 173, 182, 182, 200, 200, 201, 201, 217, 217, 220, 220, 244, 245, 269, 271, 272, 272, 293, 294, 306, 306, 322, 324, 347, 347, 371, 371, 387, 387, 416, 418, 425, 425, 436, 436, 440, 440, 563, 567, 578, 580, 594, 596, 610, 612, 688, 688, 736, 736], "q = (1/2, 0, 1/2)": [78, 78, 97, 97, 106, 106, 115, 115, 132, 132, 138, 138, 164, 164, 175, 176, 202, 202, 210, 210, 238, 238, 249, 250, 266, 266, 284, 285, 302, 303, 310, 312, 314, 315, 343, 343, 381, 381, 390, 391, 399, 400, 413, 414, 444, 444, 457, 458, 571, 574, 584, 584, 593, 595, 597, 598, 707, 708, 729, 729], "q = (1/2, 1/2, 1/2)": [79, 80, 93, 94, 108, 109, 125, 126, 132, 133, 147, 147, 153, 154, 171, 172, 184, 184, 211, 212, 229, 230, 240, 241, 254, 256, 277, 278, 298, 298, 312, 313, 336, 337, 358, 358, 376, 378, 390, 392, 403, 403, 414, 415, 446, 447, 451, 453, 580, 581, 581, 584, 591, 593, 636, 638, 659, 661, 717, 727], "q = (0, 1/2, 0)": [80, 80, 88, 88, 110, 110, 129, 129, 139, 139, 145, 147, 165, 166, 173, 173, 192, 193, 213, 213, 243, 243, 256, 256, 270, 270, 275, 276, 285, 285, 302, 302, 341, 342, 348, 348, 372, 372, 390, 391, 403, 406, 414, 415, 439, 440, 453, 454, 562, 565, 591, 592, 596, 598, 605, 606, 704, 705, 724, 725], "q = (0, 1/2, 1/2)": [84, 85, 86, 87, 101, 102, 126, 126, 131, 131, 142, 142, 175, 176, 189, 189, 196, 196, 212, 213, 231, 232, 262, 263, 274, 275, 275, 276, 288, 288, 305, 306, 330, 331, 349, 351, 372, 373, 391, 392, 398, 401, 418, 418, 438, 440, 455, 455, 567, 570, 571, 573, 598, 601, 602, 603, 714, 715, 723, 727], "q = (1/2, 1/2, 0)": [85, 86, 97, 97, 111, 111, 117, 118, 127, 127, 141, 141, 151, 152, 174, 175, 182, 183, 203, 203, 235, 235, 254, 255, 262, 262, 273, 273, 287, 288, 335, 335, 340, 340, 352, 353, 377, 378, 385, 385, 402, 403, 413, 413, 443, 443, 454, 456, 568, 570, 576, 578, 606, 608, 629, 631, 674, 674, 722, 723]}, "dispersion_cm-1": {"(ζ, 0, 0)": {"ζ = 0": [0, 0, 0, 83, 100, 119, 121, 131, 142, 144, 163, 168, 172, 178, 188, 204, 204, 212, 215, 217, 240, 244, 246, 246, 254, 276, 279, 280, 289, 291, 294, 297, 309, 320, 339, 365, 366, 379, 385, 392, 411, 415, 417, 424, 431, 439, 443, 448, 562, 565, 571, 587, 591, 605, 609, 629, 651, 685, 728, 742], "ζ = 1/4*": [50, 65, 73, 92, 98, 102, 116, 119, 123, 129, 159, 164, 173, 181, 183, 190, 195, 203, 210, 218, 230, 235, 242, 254, 260, 278, 279, 285, 289, 304, 305, 314, 315, 320, 339, 352, 373, 381, 383, 388, 409, 410, 414, 420, 427, 446, 452, 454, 565, 570, 575, 578, 592, 596, 604, 609, 691, 699, 731, 738], "ζ = 1/2": [56, 92, 93, 95, 96, 97, 106, 111, 118, 125, 150, 171, 173, 177, 181, 184, 187, 189, 218, 219, 220, 227, 233, 260, 273, 274, 281, 296, 296, 303, 308, 316, 318, 321, 337, 344, 381, 387, 388, 390, 396, 406, 407, 414, 435, 454, 457, 461, 565, 572, 577, 581, 585, 594, 599, 603, 711, 718, 728, 730]}, "(0, ζ, 0)": {"ζ = 0": [0, 0, 0, 83, 94, 119, 121, 131, 143, 144, 155, 164, 169, 178, 188, 195, 204, 215, 217, 227, 240, 241, 246, 249, 254, 263, 280, 285, 285, 289, 292, 297, 312, 320, 340, 365, 373, 379, 392, 393, 395, 411, 424, 431, 431, 435, 443, 448, 562, 563, 579, 587, 591, 601, 614, 629, 651, 677, 728, 742], "ζ = 1/4*": [48, 52, 86, 95, 103, 107, 118, 129, 140, 145, 146, 151, 169, 175, 182, 189, 193, 206, 207, 230, 235, 237, 247, 248, 258, 272, 276, 279, 289, 293, 300, 303, 323, 331, 344, 355, 373, 375, 390, 394, 397, 411, 419, 420, 435, 437, 447, 454, 561, 564, 582, 592, 592, 600, 607, 621, 676, 689, 727, 738], "ζ = 1/2": [80, 80, 88, 88, 110, 110, 129, 129, 139, 139, 145, 147, 165, 166, 173, 173, 192, 193, 213, 213, 243, 243, 256, 256, 270, 270, 275, 276, 285, 285, 302, 302, 341, 342, 348, 348, 372, 372, 390, 391, 403, 406, 414, 415, 439, 440, 453, 454, 562, 565, 591, 592, 596, 598, 605, 606, 704, 705, 724, 725]}, "(0, 0, ζ)": {"ζ = 0": [0, 0, 0, 83, 102, 119, 121, 131, 142, 144, 163, 167, 176, 178, 188, 200, 204, 212, 215, 217, 240, 245, 246, 254, 257, 265, 279, 280, 289, 291, 296, 299, 309, 321, 339, 364, 366, 379, 384, 392, 411, 417, 420, 424, 431, 436, 439, 448, 562, 570, 576, 587, 591, 605, 606, 629, 651, 675, 728, 742], "ζ = 1/4*": [31, 36, 65, 79, 92, 101, 122, 131, 132, 156, 170, 175, 177, 180, 195, 195, 199, 204, 211, 221, 232, 235, 243, 252, 262, 269, 271, 279, 290, 295, 296, 308, 314, 322, 341, 358, 367, 378, 384, 390, 414, 418, 421, 428, 429, 436, 439, 445, 561, 570, 577, 584, 592, 600, 607, 617, 674, 682, 730, 741], "ζ = 1/2": [59, 59, 68, 68, 100, 100, 118, 118, 144, 144, 173, 173, 182, 182, 200, 200, 201, 201, 217, 217, 220, 220, 244, 245, 269, 271, 272, 272, 293, 294, 306, 306, 322, 324, 347, 347, 371, 371, 387, 387, 416, 418, 425, 425, 436, 436, 440, 440, 563, 567, 578, 580, 594, 596, 610, 612, 688, 688, 736, 736]}}, "density_of_states": {"bin_width_cm-1": 40, "percent_of_modes": [0, 3, 9, 8, 9, 7, 9, 8, 7, 7, 8, 5, 0, 0, 9, 4, 1, 3, 3]}, "mean_frequency_cm-1": 333, "mean_frequency_by_element_cm-1": {"Ca": 217, "Ir": 200, "O": 413}, "debye_temperature_of_the_mean_frequency_K": 639, "widest_gap_cm-1": 93, "branch_groups": [{"branches": 48, "range_cm-1": [0, 461], "kinetic_energy_percent": {"O": 51, "Ca": 37, "Ir": 12}}, {"branches": 8, "range_cm-1": [554, 638], "kinetic_energy_percent": {"O": 95}}, {"branches": 4, "range_cm-1": [651, 742], "kinetic_energy_percent": {"O": 95}}], "zero_point_energy_meV_per_atom": 61.9, "vibrational_free_energy_meV_per_atom": {"50 K": 62, "100 K": 60, "200 K": 51, "298 K": 33, "600 K": -57, "1000 K": -232}, "vibrational_entropy_J_per_K_mol_atoms": {"50 K": 1.2, "100 K": 4.9, "200 K": 13.3, "298 K": 20.5, "600 K": 35.7, "1000 K": 47.9}, "isochoric_heat_capacity_J_per_K_mol_atoms": {"50 K": 2.9, "100 K": 8.3, "200 K": 15.9, "298 K": 19.7, "600 K": 23.3, "1000 K": 24.3}, "isochoric_specific_heat_at_298_K_J_per_g_K": 0.482, "mean_on_site_force_constant_N_per_m": {"Ca": 130, "Ir": 744, "O": 191}, "rms_displacement_along_one_axis_at_298_K_Å": {"Ca": 0.087, "Ir": 0.057, "O": 0.092}, "rms_displacement_along_one_axis_at_0_K_Å": {"Ca": 0.049, "Ir": 0.026, "O": 0.059}, "rms_displacement_by_axis_at_298_K_Å": {"Ca": {"a": 0.086, "b": 0.079, "c": 0.09}, "Ir": {"a": 0.057, "b": 0.055, "c": 0.059}, "O": {"a": 0.091, "b": 0.088, "c": 0.094}}}, "ground_state": {"method": "r²SCAN", "program": "dft", "energy_above_hull_meV_per_atom": 0, "magnetic_order": "antiferromagnetic"}, "notes_on_the_results": {"notes": ["The optical frequencies at Γ are without the shift of the longitudinal modes, which takes none above the highest.", "The zone's boundary is listed only where a wave doubles the cell. The softest mode there has 50% of its kinetic energy on O and 50% on Ca.", "The forces are those of its calculated antiferromagnetic order at 0 K.", "The remaining notes are on the crystal's structure and ground state.", "Without a U, the gap in r²SCAN of a compound with moments on an open d shell can be several times too narrow."]}, "run_times": {"this_property": ["r²SCAN single point, 289 runs (spin-polarised): from 51 s (40 atoms, 128 k-points) to 8.9 min (80 atoms, 64 k-points) on 16 vCPUs, summing to 12 h.", "PBEsol+U single point, 8 runs (40 atoms, spin-polarised): from 14 s (16 k-points) to 44 s (96 k-points) on 16 vCPUs, summing to 3.3 min.", "PBEsol+U search for the lowest filling of the orbitals (40 atoms, 8 k-points, spin-polarised, light settings): 28 s on 4 vCPUs (AMD EPYC).", "PBEsol+U relaxation (40 atoms, 36 k-points, spin-polarised, 6 steps): 73 s on 16 vCPUs (AMD EPYC).", "PBEsol+U single point with band energies, 3 runs (40 atoms, 90 k-points, spin-polarised): from 47 s (bands at 30 k-points) to 2.3 min (bands at 175 k-points) on 16 vCPUs (AMD EPYC), summing to 3.9 min.", "PBEsol+U DFPT permittivity and Born charges with their ground state (40 atoms, 90 k-points, 144-point k-mesh for the field's response in a reduced basis, spin-polarised): 20 min on 32 vCPUs (Intel Xeon).", "phonopy, phonon spectrum and thermal properties from given force constants (20 atoms): 29 s on 4 vCPUs (Intel Xeon).", "phonopy, phonon density of states from given force constants (20 atoms): 10 s on 4 vCPUs (Intel Xeon).", "phonopy, phonon dispersion from given force constants (20 atoms): 2 s on 4 vCPUs (Intel Xeon).", "Together these used 212 vCPU-hours."]}}